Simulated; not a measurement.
{"formula": "ZnPd2AuO6", "space_group": "Cmmm", "property": "orbital make-up of the electronic states", "method": {"name": "r²SCAN, with Löwdin's projections of the states", "program": "our DFT code", "known_error": "In our tests on 61 crystals, our DFT code and VASP agreed within 0.05 eV on a centre and 1 point on a share nine times in ten, but another choice of orbitals often changes a share by 10 to 60% of itself, and typically moves a centre by 0.1 eV, or by 0.3 for an early metal's d and 0.7 for a metal's p."}, "notes": ["Our DFT code projects the states on free atoms' orbitals, made orthogonal by Löwdin's method, and our own script averages over energy, so counts and shares are approximate.", "A shell's centre is the mean energy of the middle 80% of its filled states, over all its element's atoms, and its marks are the means around their 10% and 90% points. Its count includes its share of the bonds, so a formally empty shell has one too.", "What a shell has below the lowest energy that is counted, as in the 2s bands of N, O and F, is left out, so its count can be short.", "In our tests against measurement (in arXiv:1505.05245 and arXiv:2007.11150), r²SCAN put the d states of Zn and Cd 1.6 to 3.2 eV too high.", "Energies are from the Fermi level, and states are counted down to −12 eV, or −17 for Zn 3d. A shell may have gaps between its marks, so its centre is a mean and needn't be a level. Weight in a distant band can pull a mark far out, and the centre too.", "Densities of states are of both spins, and are converged to about 5%, except beside narrow peaks and in dips. Those at the Fermi level are averaged over about 0.1 eV, so beside a steep edge they take in its tail.", "The rest of the states lies in shells that aren't named, such as most elements' outer s, or in no orbital, as between the atoms. Most metals' empty p shells aren't projected on, so their neighbours' counts and shares take in part of that weight.", "These states are calculated without spin–orbit coupling, which would split Au 5d.", "The remaining notes are on the crystal's structure and ground state.", "Without a U, r²SCAN can turn an insulating oxide or halide with moments into a metal.", "r²SCAN can give a metal moments that are too large, or that the real one lacks, and can choose the wrong order."], "structure": {"cell": {"a": 7.051, "b": 9.952, "c": 3.253}, "sites": [["Zn", "2a", 0, 0, 0], ["Pd", "4f", 0.25, 0.25, 0.5], ["Au", "2b", 0.5, 0, 0], ["O", "4j", 0, 0.1481, 0.5], ["O", "8p", 0.2091, 0.3706, 0]], "relaxed_in": "r²SCAN", "starting_structure": "a calculated one, made by putting other elements into a structure from the Materials Project or the Crystallography Open Database and relaxing it with the learned potential PET-OMat"}, "values": {"filled_shells": {"Zn 3d": {"electrons_per_atom": 10.0, "centre_eV": -5.94, "lower_mark_eV": -6.8, "upper_mark_eV": -4.7}, "Pd 4d": {"electrons_per_atom": 8.0, "centre_eV": -4.39, "lower_mark_eV": -7.6, "upper_mark_eV": -2.0}, "Au 5d": {"electrons_per_atom": 8.7, "centre_eV": -5.72, "lower_mark_eV": -8.4, "upper_mark_eV": -2.9}, "O 2p": {"electrons_per_atom": 4.9, "centre_eV": -4.74, "lower_mark_eV": -8.0, "upper_mark_eV": -2.0}}, "states_at_the_fermi_level_per_eV_per_atom": 0.12, "mean_states_per_eV_per_atom_in_ranges_from_the_fermi_level": {"−1.5 to 0 eV": 0.12, "−0.3 to 0 eV": 0.1, "0 to 0.3 eV": 0.33, "0 to 1.5 eV": 0.41}, "shares_at_the_fermi_level_percent": {"Pd 4d": 46, "O 2p": 39, "Au 5d": 4, "the rest": 11}, "states_at_the_fermi_level_per_eV_per_atom_of_its_element": {"Zn 3d": 0.002, "Pd 4d": 0.27, "Au 5d": 0.047, "O 2p": 0.077}}, "ground_state": {"method": "r²SCAN", "program": "our DFT code", "energy_above_hull_meV_per_atom": 34, "magnetic_order": "antiferromagnetic"}, "notes_on_the_results": {"notes": ["Within 1.5 eV of the Fermi level the density of states, per eV and atom and averaged over about 0.1 eV, is highest (0.61) at +0.90 eV. It stays above half of that from +0.12 to +1.38 eV. Unaveraged, it is under 0.002, as in a gap or a very light band, from about −0.80 to −0.55 eV."]}, "run_times": {"this_property": ["Our DFT code, r²SCAN single point with density of states (20 atoms, 220 k-points, 1,400-point k-mesh for the density of states, spin-polarised): 99 s on 16 vCPUs (AMD EPYC)."]}}